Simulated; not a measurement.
{"formula": "Y2Co3Al", "space_group": "P6_3/mmc", "property": "orbital make-up of the electronic states", "method": {"name": "r²SCAN, with Löwdin's projections of the states", "program": "our DFT code", "known_error": "In our tests on 61 crystals, our DFT code and VASP agreed within 0.05 eV on a centre and 1 point on a share nine times in ten, but another choice of orbitals often changes a share by 10 to 60% of itself, and typically moves a centre by 0.1 eV, or by 0.3 for an early metal's d and 0.7 for a metal's p."}, "notes": ["Our DFT code projects the states on free atoms' orbitals, made orthogonal by Löwdin's method, and our own script averages over energy, so counts and shares are approximate.", "A shell's centre is the mean energy of the middle 80% of its filled states, over all its element's atoms, and its marks are the means around their 10% and 90% points. Its count includes its share of the bonds, so a formally empty shell has one too.", "Energies are from the Fermi level, and states are counted down to −12 eV, or −17 for Y 4d and Al 3p. A shell may have gaps between its marks, so its centre is a mean and needn't be a level. Weight in a distant band can pull a mark far out, and the centre too.", "Densities of states are of both spins, and are converged to about 5%, except beside narrow peaks and in dips. Those at the Fermi level are averaged over about 0.1 eV, so beside a steep edge they take in its tail.", "The rest of the states lies in shells that aren't named, such as most elements' outer s, or in no orbital, as between the atoms. Most metals' empty p shells aren't projected on, so their neighbours' counts and shares take in part of that weight.", "The d shell of Y is wide enough to take in part of the neighbours' states, so its weight in the filled states and at the Fermi level can be too high.", "The remaining notes are on the crystal's structure and ground state.", "r²SCAN puts the magnetic metals Cr, Fe and Co too low in energy beside many of their compounds, so one that has been made can seem unstable, most of all where that element is among its competing phases.", "r²SCAN can give a metal moments that are too large, or that the real one lacks, and can choose the wrong order."], "values": {"filled_shells": {"Y 4d": {"electrons_per_atom": 2.3, "centre_eV": -2.27, "lower_mark_eV": -4.9, "upper_mark_eV": -0.5}, "Co 3d": {"electrons_per_atom": 7.7, "centre_eV": -2.48, "lower_mark_eV": -3.9, "upper_mark_eV": -1.0}, "Al 3p": {"electrons_per_atom": 2.6, "centre_eV": -2.56, "lower_mark_eV": -5.1, "upper_mark_eV": -0.5}}, "states_at_the_fermi_level_per_eV_per_atom": 0.59, "mean_states_per_eV_per_atom_in_ranges_from_the_fermi_level": {"−1.5 to 0 eV": 0.88, "−0.3 to 0 eV": 0.5, "0 to 0.3 eV": 0.73, "0 to 1.5 eV": 0.98}, "shares_at_the_fermi_level_percent": {"Co 3d": 57, "Y 4d": 24, "Al 3p": 12, "the rest": 7}, "states_at_the_fermi_level_per_eV_per_atom_of_its_element": {"Y 4d": 0.43, "Co 3d": 0.67, "Al 3p": 0.44}}, "structure": {"cell": {"a": 5.183, "c": 8.644}, "sites": [["Y", "4f", "1/3", "2/3", 0.0694], ["Co", "6h", 0.8277, 0.6554, 0.25], ["Al", "2a", 0, 0, 0]], "relaxed_in": "r²SCAN", "starting_structure": "a calculated one from the Alexandria database"}, "ground_state": {"method": "r²SCAN", "program": "our DFT code", "energy_above_hull_meV_per_atom": 37, "magnetic_order": "ferromagnetic"}, "notes_on_the_results": {"notes": ["Within 1.5 eV of the Fermi level the density of states, per eV and atom and averaged over about 0.1 eV, is highest (1.76) at the lower end of that range. Within 1.5 eV of the Fermi level it is lowest (0.47) at −0.10 eV."]}, "run_times": {"this_property": ["Our DFT code, r²SCAN single point with density of states (12 atoms, 256 k-points, 1,800-point k-mesh for the density of states, spin-polarised): 29 s on 16 vCPUs (AMD EPYC)."]}}